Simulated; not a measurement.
{"formula": "DyCuCd", "space_group": "P-62m", "property": "electron–phonon coupling and superconductivity", "method": {"name": "Harmonic phonons and their coupling to the electrons by linear response in r²SCAN, without spin–orbit coupling, and then the isotropic Eliashberg equations, with an assumed μ* of 0.13, the conventional value (arXiv:cond-mat/9604124), which we take at the phonons' root mean square energy", "program": "our DFT code", "known_error": "In our tests on 39 superconductors it gave 0.3 to 5.5 times the measured transition temperature, and typically 1.3 times, on 20 its λ was typically 1.5 times the value inferred from experiment, and a few metals that hardly superconduct, or don't, got transitions of up to 12 K, but no crystal in those tests has 4f moments."}, "notes": ["The mesh of phonons stands for a supercell 12 Å wide. The electrons' smearing of 0.4 eV, with which the phonons were calculated, can hide a weak charge-density wave. For the sums over the Fermi surface, the phonons and their coupling were interpolated onto a much denser mesh.", "With an eighth of the points on the mesh for the Fermi surface, λ comes out within 1%. The full mesh's density of states is within 3% of the converged one. The phonons' own mesh wasn't refined. At q = (0, 0, 0.5) and q = (0.5, 0, 0.5) in the reciprocal axes of the cell that is given, where a distortion would double the primitive cell, the phonons are merely interpolated, so an instability there could be missed.", "The 4f moments of Dy, which would break the pairs and could remove any transition, are left out.", "A transition temperature of zero means that none was found down to 0.1 K.", "The remaining notes are on the crystal's structure and ground state.", "Dy is calculated as trivalent, with its 4f electrons held in the core, so their moment and levels are left out. Its PAW file is pslibrary's, regenerated with an added f projector that was set by agreement with VASP."], "caution": "Some of these results are doubtful; see the notes after them.", "structure": {"cell": {"a": 7.391, "c": 3.89}, "sites": [["Dy", "3f", 0.412, 0, 0], ["Cu", "1a", 0, 0, 0], ["Cu", "2d", "1/3", "2/3", 0.5], ["Cd", "3g", 0.75, 0, 0.5]], "relaxed_in": "r²SCAN", "starting_structure": "a calculated one from the Materials Project"}, "values": {"electron_phonon_coupling_lambda": 0.33, "lambda_by_the_element_that_moves": {"Dy": 0.14, "Cu": 0.08, "Cd": 0.11}, "three_lowest_branches_share_of_lambda_percent": 22, "most_strongly_coupled_share_of_the_zone_that_gives_half_of_lambda_percent": 39, "superconducting_temperature_without_4f_moments_K": 0.0, "superconducting_temperature_at_other_mu_star_without_4f_moments_K": {"0.10": 0.12, "0.16": 0}, "superconducting_temperature_anisotropic_without_4f_moments_K": 0.0, "sommerfeld_coefficient_with_phonon_enhancement_mJ_per_K2_per_mol_of_formula_units": 4.7, "states_of_both_spins_at_fermi_level_per_eV_per_atom": 0.5, "plasma_energy_eV": 4.3, "root_mean_square_fermi_speed_1e6_m_per_s": 0.53, "coupling_weighted_logarithmic_mean_phonon_energy_meV": 10, "coupling_weighted_root_mean_square_phonon_energy_meV": 12, "lambda_times_mean_square_phonon_energy_meV2": 48, "phonon_energy_below_which_half_of_lambda_lies_meV": 10, "highest_phonon_energy_meV": 24}, "ground_state": {"method": "r²SCAN", "program": "our DFT code", "energy_above_hull_meV_per_atom": 3, "magnetic_order_without_4f_moments": "none"}, "notes_on_the_results": {"notes": ["The density of states is averaged over much less than 0.1 eV, and a mean over that range differs from it.", "The remaining notes are on the crystal's structure and ground state.", "In r²SCAN the crystal came out without moments, but a metal with much Dy can have a lower state with weak 5d moments, as the element has. Its formation energy, and any height above the hull, would then be slightly too high."]}, "run_times": {"this_property": ["Our DFT code, r²SCAN single point, 2 runs (9 atoms): 11 s (54 k-points) and 37 s (637 k-points) on 4 vCPUs (AMD EPYC).", "Our DFT code, r²SCAN relaxation (9 atoms, 250 k-points, 5 steps): 24 s on 4 vCPUs (AMD EPYC).", "Our DFT code, r²SCAN relaxation (9 atoms, 637 k-points, 5 steps): 18 s on 16 vCPUs (AMD EPYC).", "Our DFT code, r²SCAN DFPT electron–phonon coupling with its ground state, Boltzmann resistivity and Eliashberg equations (9 atoms, 324 k-points, 12-point q-mesh, 6,144-point fine k- and q-mesh): 19 min on 60 vCPUs (Intel Xeon).", "Together these used 19 vCPU-hours."]}}